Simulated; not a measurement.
{"property": "migration barrier of a dopant or an impurity", "host": "InGaAs2", "host_structure": "ordered zinc-blende", "guest": "B", "defect": "interstitial B", "charge": 1, "unpaired_electrons": 0, "choice_of_charge": "A rough first look in r²SCAN tried the charges +3, +1 and −1. This one was taken as the lowest of those over part of the gap. It needn't be the stable one at a given Fermi level.", "definition": "The highest point of the lowest path that was found on which the guest can travel without end in at least one direction, counted from the defect's lowest form (a form is a relaxed local minimum), at a fixed charge and spin. As for diffusion in equilibrium, the path needn't pass through that form, though a guest that starts there has to get out of it first. The guest may take a host atom's site while that atom stays beside it (within 3.3 Å for the lowest form, unless the path has a lower one, and about 4.7 Å on the way, or 0.3 Å more in the larger cell). It leaves out the energy to form the defect, and any trapping at others.", "method": "Plane-wave PAW DFT in our DFT code, on the host's r²SCAN lattice, with the supercell fixed and all atoms free. Forms were relaxed from many starts and joined by climbing-image elastic bands, in r²SCAN at 420 eV, in 64 sites with 2×2×2 k-points. The search then went on from its low forms and hops in 144 sites with one mean-value k-point. In all it took 129 relaxations and 90 bands in r²SCAN. r²SCAN's barrier is from single points on the deciding structures, at 520 eV with 2×2×2 k-points. HSE06's adds to each of those the change from r²SCAN to HSE06 in the 64-site cell, where both relaxed the forms and the bands. HSE06 had no search of its own. The barrier has no spin polarisation. Single points at 420 eV, with the searches' k-points, then tested the lowest form and the highest saddle against r²SCAN's triplet and, if that lay under 2.5 eV above, against a start with opposite spins. Warnings about magnetism can come from those. A charged cell has a uniform background, and no correction, which would nearly cancel in a barrier. There is no zero-point, thermal, spin–orbit or added dispersion term.", "known_errors": "Against measured barriers of interstitials, r²SCAN missed 13 in covalent semiconductors, mostly silicon, by 0.11 eV on average (at worst 0.75 too low); 5 of H, Li and He in TiO₂, SnO₂ and In₂O₃ by 0.42 eV on average (at worst 1.15 too low); and 10 loosely measured ones, most in nitrides, by 0.43 eV on average (at worst 1.15 too low). HSE06 did about as well. None was of a halogen or in HfO₂, ZrO₂ or Al₂O₃, and a measured barrier can include trapping or be along a harder direction. The search can miss a lower form or path. A second one, with other random starts and twice the effort, moved 3 of 97 barriers by over 0.1 eV. VASP, on the same structures, came within 0.02 eV of 18 r²SCAN barriers of closed-shell defects in hosts with a gap, on average, and 0.11 at worst.", "migration_barrier_eV": {"r2SCAN": 1.01, "HSE06": 1.1}, "r2SCAN_barrier_is_for_travel": "within the (0 0 1) plane", "directions": {"about": "These are r²SCAN's as relaxed, and those by extent count from form A. Directions and planes are in the conventional cell, and stand for their equivalents, which together may span more dimensions than one path does. All but the lowest had a lighter search, and so are upper bounds.", "r2SCAN_barriers_by_extent_of_travel_eV": {"within the (0 0 1) plane": 1.01, "in all three dimensions": 1.48}}, "path": {"about": "Structures and energies here are r²SCAN's as relaxed, before the final single points, and energies count from form A. A letter stands for all of a form's copies by symmetry, and a hop may be taken either way. Up to five of the lowest forms are listed, with those on the path. Other atoms than those named may lie well off their sites.", "forms": {"A": {"r2SCAN_energy_eV": 0.0, "is": "B between the sites. Nearest to the guest are 1 Ga at 1.98 Å and 2 As at 2.00 Å."}, "B": {"r2SCAN_energy_eV": 0.32, "is": "B 0.6 Å from a site of Ga, with a displaced Ga atom 2.0 Å from it. Nearest to the guest are 1 Ga at 1.97 Å and 3 As at 2.11 to 2.17 Å."}, "C": {"r2SCAN_energy_eV": 0.33, "is": "B 0.8 Å from a site of As, with a displaced As atom 1.8 Å from it. Nearest to the guest are 1 As at 1.84 Å and 1 Ga at 2.02 Å."}, "D": {"r2SCAN_energy_eV": 0.48, "is": "B between the sites. Nearest to the guest are 2 As at 1.99 Å and 1 In at 2.16 Å."}, "E": {"r2SCAN_energy_eV": 0.69, "is": "B between the sites. Nearest to the guest are 1 Ga at 1.97 Å and 2 As at 2.01 Å."}}, "hops": [{"hop": 1, "between": ["C", "A"], "largest_moves": "B by 1.4 Å and As by 1.0 Å", "r2SCAN_energies_along_it_eV": [0.33, 0.45, 0.72, 0.2, 0.01]}, {"hop": 2, "between": ["C", "C"], "largest_moves": "As by 1.8 Å and B by 1.4 Å", "r2SCAN_energies_along_it_eV": [0.33, 0.48, 0.89, 1.01, 0.89, 0.51, 0.33], "is_the_highest": true}], "a_sequence_of_hops_that_repeats": [1, 2, 1], "at_the_highest_saddle": "Nearest to the guest are 1 As at 1.84 Å and 2 Ga at 2.14 Å."}, "r2SCAN_as_relaxed_by_sites_in_the_supercell_eV": {"64": 0.94, "144": 1.01, "64, for the larger cell's form and saddle": 0.94}, "structures": {"about": "The cells are the host's r²SCAN ones. The atoms are those within 4.5 Å of the guest, in Å from it, as r²SCAN relaxed them. The saddle needn't lie beside the lowest form.", "space_group": "P-4m2 (115)", "conventional_cell_ang": [[4.153, 0.0, 0.0], [0.0, 4.153, 0.0], [0.0, 0.0, 5.924]], "supercell_ang": [[12.458, 0.0, 11.847], [0.0, 12.458, 11.847], [0.0, -12.458, 11.847]], "lowest_form": ["B 0.00 0.00 0.00", "Ga 1.40 -1.40 0.01", "As 0.50 1.46 1.27", "As -1.46 -0.49 -1.28", "Ga -3.56 -0.68 0.06", "Ga 0.68 3.56 -0.06", "In -1.47 1.37 3.03", "As 3.20 -0.94 -1.48", "In -1.37 1.47 -3.04", "As 0.94 -3.21 1.48", "As -3.49 1.38 1.39", "As -1.38 3.49 -1.39", "In 2.73 1.22 2.80", "In -1.22 -2.73 -2.81", "In 2.82 1.27 -2.91", "In -1.27 -2.83 2.90"], "highest_saddle": ["B 0.00 0.00 0.00", "As 0.00 0.00 1.84", "Ga 0.00 2.02 -0.72", "Ga 0.00 -2.02 -0.72", "As -2.13 -2.10 -1.94", "As 2.14 2.09 -1.94", "As -2.14 2.09 -1.94", "As 2.14 -2.09 -1.94", "In 2.47 0.00 2.78", "In -2.47 0.00 2.78", "In -2.10 0.00 -3.51", "In 2.10 0.00 -3.51", "As 0.00 4.04 0.80", "As 0.00 -4.04 0.80", "As -4.18 0.00 0.83", "As 4.18 0.00 0.83"]}, "warnings_in_any_run_including_those_set_aside": {"cutoff_below_recommended": "The cutoff of 420 eV is below the recommended 500 eV.", "barrier_in_doubt": "The path is highest at an end point, so it has no barrier, to the accuracy of force_tolerance.", "neb_end_point": "The last end point is at least 0.055 eV higher than another geometry on the same side of the energy maximum, so the barrier from this end point is underestimated.", "lost_moment": "An atom or the cell lost its initial magnetic moment."}, "run_times": ["a first look at one charge, with several r²SCAN relaxations side by side, in our DFT code (65 atoms): 1,302 s on 16 vCPUs (AMD EPYC).", "a stretch of the search, which is many r²SCAN relaxations and elastic bands, in our DFT code, 10 runs (65 to 145 atoms): 850 to 7,367 s each on 16 vCPUs (AMD EPYC).", "r²SCAN single point, in our DFT code, 2 runs (65 atoms): 76 to 93 s each on 16 vCPUs (AMD EPYC).", "r²SCAN single point, at the higher cutoff and on the finer mesh, in our DFT code, 3 runs (145 atoms): 252 to 297 s each on 16 vCPUs (AMD EPYC).", "relaxations in r²SCAN and then in HSE06, in our DFT code (65 atoms): 421 s on 16 vCPUs (AMD EPYC).", "elastic bands in r²SCAN and then in HSE06, with their ends' relaxations, in our DFT code, 2 runs (65 atoms): 2,108 to 2,457 s each on 16 vCPUs (AMD EPYC).", "HSE06 single point, in our DFT code (65 atoms): 376 s on 16 vCPUs (AMD EPYC).", "r²SCAN single points that test a closed shell against spin-polarised states, in our DFT code (145 atoms): 637 s on 16 vCPUs (AMD EPYC).", "r²SCAN and HSE06 single points that test a closed shell against spin-polarised states, in our DFT code, 2 runs (65 atoms): 2,017 to 2,302 s each on 16 vCPUs (AMD EPYC)."]}